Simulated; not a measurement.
{"formula": "Mo2Rh6Pt", "space_group": "C2/m", "property": "electric field gradients and quadrupole couplings", "method": {"name": "r²SCAN", "program": "dft", "known_error": "These runs use's own PAW data, which differ from the ground state's."}, "notes": ["The gradients are for atoms at rest. Vzz is the tensor's principal value of largest size. A coupling is the size of eQVzz/h, for the isotope's tabulated quadrupole moment Q (Stone, IAEA, INDC(NDS)-0833, 2021). A site's number counts its element's sites in the structure's order.", "Spin–orbit coupling is left out, which can move the gradients at and beside Pt. In our tests it moved some heavy elements' by next to nothing, and Bi's in Bi₂Se₃ by over half.", "We haven't compared a gradient at Pt with measurement, so the known error doesn't cover it."], "caution": "Some of these results are doubtful; see the notes after them.", "structure": {"cell": {"a": 8.574, "b": 3.861, "c": 8.122, "beta": 108.04}, "sites": [["Mo", "4i", 0.3257, 0, 0.7721], ["Rh", "4i", 0.0026, 0, 0.6681], ["Rh", "4i", 0.3314, 0, 0.4481], ["Rh", "4i", 0.3326, 0, 0.1132], ["Pt", "2a", 0, 0, 0]], "relaxed_in": "r²SCAN", "starting_structure": "a calculated one from the Alexandria database"}, "values": {"sites": {"Mo": {"Vzz_1e21_V_per_m2": -0.86, "asymmetry": 0.64, "isotope": "95Mo", "quadrupole_coupling_size_MHz": 0.457, "highest_NQR_line_MHz": 0.128}, "Rh1": {"Vzz_1e21_V_per_m2": -1.12, "asymmetry": 0.74}, "Rh2": {"Vzz_1e21_V_per_m2": -1.14, "asymmetry": 0.64}, "Rh3": {"Vzz_1e21_V_per_m2": -0.98, "asymmetry": 0.91}, "Pt": {"Vzz_1e21_V_per_m2": -7.08, "asymmetry": 0.33, "Vzz_axis": "at 41° to its shortest bond (to Rh)"}}}, "ground_state": {"method": "r²SCAN", "program": "dft", "energy_above_hull_meV_per_atom": 58, "magnetic_order": "none"}, "notes_on_the_results": {"notes": ["By Löwdin's projections in the DFT code, Pt's d orbitals hold 8.86 electrons, and dxy + dx²−y² − (dxz + dyz)/2 − dz² is −0.02, with z along the axis of Vzz. These counts move charge from anions to cations, so they compare only between sites with like neighbours, and to about 0.03 electron. A positive imbalance makes Vzz more positive, but uneven p orbitals, which aren't counted, often outweigh it.", "The gradient at Pt is what is left of large parts that cancel.", "At Mo, Rh1, Rh2 and Rh3, a coarser mesh of k-points may change the gradient by up to a quarter, or by 0.04 × 10²¹ V/m² where it is small.", "Where the asymmetry is near 1, Vzz's sign and axis say little."]}, "run_times": {"this_property": ["r²SCAN single point with electric field gradients (9 atoms, 3,456 k-points): 57 s on 16 vCPUs (Intel Xeon).", "r²SCAN single point with electric field gradients on a coarser k-mesh as a check (9 atoms, 1,512 k-points): 65 s on 4 vCPUs (Intel Xeon).", "r²SCAN single point (9 atoms, 675 k-points): 20 s on 16 vCPUs (AMD EPYC).", "Together these used 25 vCPU-minutes."]}}